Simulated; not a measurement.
{"formula": "K2CrMoN4", "space_group": "P1", "property": "band gap", "method": {"name": "HSE06, without phonons or spin–orbit coupling", "program": "dft", "known_error": "In our tests on 44 magnetic insulators of 3d metals, HSE06 missed the measured gap, mostly an edge of absorption, by 0.7 eV on average, and was usually too wide."}, "notes": ["Whether the gap is direct is judged in the zone of the magnetic cell, which is twice as large as the crystal's primitive cell and folds its bands.", "HSE06 can open a false gap in a magnetic chalcogenide, pnictide or intermetallic compound of V, Cr, Fe, Co or Ni that is really a metal, or make a real gap far too wide: in one of our tests three times the measured one.", "The remaining notes are on the crystal's structure and ground state.", "r²SCAN can choose the wrong magnetic order, or give one to a crystal that really has none."], "caution": "The crystal's structure or ground state is in some doubt; see the notes after the results.", "structure": {"cell": {"a": 5.684, "b": 5.686, "c": 5.725, "alpha": 61.07, "beta": 60.96, "gamma": 60.06}, "sites": [["K", "1a", 0, 0, 0], ["K", "1a", 0.2511, 0.2482, 0.2351], ["Cr", "1a", 0.5045, 0.4962, 0.4945], ["Mo", "1a", 0.7562, 0.7474, 0.7378], ["N", "1a", 0.1368, 0.5652, 0.5564], ["N", "1a", 0.5173, 0.7263, 0.6196], ["N", "1a", 0.6842, 0.1276, 0.6681], ["N", "1a", 0.689, 0.565, 0.1219]], "relaxed_in": "r²SCAN", "starting_structure": "a calculated one from the Open Quantum Materials Database"}, "values": {"band_gap_eV": 1.28, "gap_type": "indirect", "least_direct_gap_eV": 1.6}, "ground_state": {"method": "r²SCAN", "program": "dft", "energy_above_hull_meV_per_atom": 40, "band_gap_eV": 0.25, "magnetic_order": "antiferromagnetic"}, "notes_on_the_results": {"notes": ["The remaining notes are on the crystal's structure and ground state.", "The crystal's relaxation began in space group I-4 with 8 atoms in the primitive cell, and didn't keep that symmetry.", "Calculated moments can open a gap as narrow as this crystal's in one that is really a metal, as r²SCAN's do in TaSe₂, though a real gap may also be wider."]}, "run_times": {"this_property": ["HSE06 single point with band energies (16 atoms, 32 k-points, bands at 8 k-points, spin-polarised): 2.9 min on 16 vCPUs (Intel Xeon)."]}}